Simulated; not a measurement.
{"formula": "Sr3CrP3", "space_group": "Cmce", "property": "electric field gradients and quadrupole couplings", "method": {"name": "r²SCAN+rVV10", "program": "dft", "known_error": "In our tests on 74 crystals, none a known magnet or with a U, 83 quadrupole couplings lay typically 10% from the measured ones, but small ones can be far off, and in four salts with nearly degenerate d orbitals Fe's Mössbauer splittings were mostly 1.6 to 3 times too large."}, "notes": ["The gradients are for atoms at rest. Vzz is the tensor's principal value of largest size. A coupling is the size of eQVzz/h, for the isotope's tabulated quadrupole moment Q (Stone, IAEA, INDC(NDS)-0833, 2021). A site's number counts its element's sites in the structure's order.", "The gradients are those of the magnetic state, whose order, uneven filling of the orbitals or slight distortion can give a site a gradient or an asymmetry that the structure's symmetry forbids. Where it makes a site's atoms differ, the largest is given. An NQR line leaves out the hyperfine field of that order, which would split it.", "The remaining notes are on the crystal's structure and ground state.", "r²SCAN puts the magnetic metals Cr, Fe and Co too low in energy beside many of their compounds, so one that has been made can seem unstable, most of all where that element is among its competing phases.", "r²SCAN+rVV10 can choose the wrong magnetic order, or give one to a crystal that really has none."], "caution": "Some of these results are doubtful; see the notes after them.", "structure": {"cell": {"a": 18.713, "b": 6.414, "c": 12.326}, "sites": [["Sr", "8f", 0, 0.1627, 0.1576], ["Sr", "16g", 0.1777, 0.1861, 0.8688], ["Cr", "8d", 0.4195, 0, 0], ["P", "8f", 0, 0.2099, 0.4038], ["P", "16g", 0.1567, 0.1935, 0.6177]], "relaxed_in": "r²SCAN+rVV10", "starting_structure": "a calculated one from the Alexandria database"}, "values": {"sites": {"Sr1": {"Vzz_1e21_V_per_m2": 3.27, "asymmetry": 0.55, "isotope": "87Sr", "quadrupole_coupling_size_MHz": 24.1, "highest_NQR_line_MHz": 3.92}, "Sr2": {"Vzz_1e21_V_per_m2": -2.46, "asymmetry": 0.77, "isotope": "87Sr", "quadrupole_coupling_size_MHz": 18.1, "highest_NQR_line_MHz": 2.87}, "Cr": {"Vzz_1e21_V_per_m2": 0.56, "asymmetry": 0.86, "Vzz_axis": "at 41° to its shortest bond (to P)", "isotope": "53Cr", "quadrupole_coupling_size_MHz": 2.04, "highest_NQR_line_MHz": 1.14}, "P1": {"Vzz_1e21_V_per_m2": -1.14, "asymmetry": 0.15}, "P2": {"Vzz_1e21_V_per_m2": -1.38, "asymmetry": 0.76}}}, "ground_state": {"method": "r²SCAN+rVV10", "program": "dft", "energy_above_hull_meV_per_atom": 23, "magnetic_order": "ferromagnetic"}, "notes_on_the_results": {"notes": ["By Löwdin's projections, Cr's d orbitals hold 4.92 electrons, and dxy + dx²−y² − (dxz + dyz)/2 − dz² is −0.03, with z along the axis of Vzz. These counts move charge from anions to cations, so they compare only between sites with like neighbours, and to about 0.03 electron. A positive imbalance makes Vzz more positive, but uneven p orbitals, which aren't counted, often outweigh it.", "Where the asymmetry is near 1, Vzz's sign and axis say little.", "The remaining notes are on the crystal's structure and ground state.", "Calculated moments can open a gap as narrow as this crystal's in one that is really a metal, as r²SCAN's do in TaSe₂, though a real gap may also be wider."]}, "run_times": {"this_property": ["r²SCAN+rVV10 single point with electric field gradients (28 atoms, 48 k-points, spin-polarised): 59 s on 16 vCPUs (Intel Xeon).", "r²SCAN+rVV10 single point (28 atoms, 48 k-points, spin-polarised): 37 s on 16 vCPUs (AMD EPYC).", "Together these used 26 vCPU-minutes."]}}